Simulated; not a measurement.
{"formula": "Cs3Mg2CoH9", "space_group": "C2/m", "property": "relaxed structure and formation energy", "method": {"name": "r²SCAN", "program": "dft", "known_error": "On magnetic metals in our tests, it missed measured formation enthalpies by 0.08 eV per atom and volumes by 2% on average. Its competing phases and elements may have used any of our builds. Put on one zero, their energies agreed within 0.13 meV per atom in nine of ten, but about one magnetic run in fifty ended in another state."}, "notes": ["A learned potential took the relaxation's first steps, and DFT finished it. No distortion of lower symmetry was looked for, except any that an order of spins or orbitals brings, so the crystal may be unstable against one.", "The hull is built from a list of measured and predicted phases of these elements, in the same method. Most of those were relaxed by a learned potential and then loosely by DFT, which in a few left the potential's cell as it was.", "In our tests the cohesive energies of 22 transition metals missed by 0.4 eV per atom on average, and a compound carries its elements' errors in proportion.", "The formation energy leaves out zero-point energy, which matters with so much hydrogen.", "A label such as Cs1 counts that element's sites, in the structure's order.", "Our list of phases has no other structure of this formula, so none was compared.", "r²SCAN can give a metal moments that are too large, or that the real one lacks, and can choose the wrong order."], "caution": "Some of these results are doubtful; see the notes after them.", "values": {"formation_energy_eV_per_atom": -0.293, "energy_above_hull_meV_per_atom": 15, "cohesive_energy_eV_per_atom": 2.37, "band_gap_eV": 0.0, "states_at_fermi_level_per_eV_per_atom": 0.05, "unenhanced_sommerfeld_coefficient_mJ_per_K2_per_mol_of_atoms": 0.11, "density_g_per_cm3": 3.61, "volume_Å3_per_atom": 15.8, "magnetic_order": "antiferromagnetic", "kind_of_order_is_decided_in_this_method": false, "net_moment_μB_per_formula_unit": 0.0, "dimensions_of_bonding": 3, "is_polar": false, "nearest_neighbours_Å": {"Co–H": 1.6, "Mg–H": 1.94, "Cs–H": 2.91}, "neighbours": {"Cs1": "12 H at 3.10 to 3.44 Å [CsH₁₂ cuboctahedron]", "Cs2": "12 H at 2.91 to 3.19 Å [distorted CsH₁₂ anticuboctahedron]", "Mg": "6 H at 1.94 to 2.15 Å [MgH₆ octahedron, uneven bonds, angles 67 to 98°]", "Co": "6 H (4 at 1.60 and 2 at 1.77 Å) [CoH₆ octahedron, uneven bonds]", "H1 and H2": "2 Mg at 2.05 to 2.15 Å (180° apart) and 4 Cs at 3.10 to 3.17 Å", "H3 and H4": "1 Co at 1.60 to 1.77 Å, 1 Mg at 1.94 to 2.04 Å and 4 Cs at 2.91 to 3.44 Å"}, "shortest_distances_of_other_pairs_Å": {"Mg–Co": 2.47, "Cs–Mg": 3.65, "Cs–Co": 3.68, "Cs–Cs": 3.98}, "lowest_mixture_of_other_formulas": [{"formula": "Cs4Mg3H10", "space_group": "Cmce", "share_of_atoms": 0.453, "formation_energy_eV_per_atom": -0.346, "structure_is_from": "the Materials Project"}, {"formula": "Mg2CoH5", "space_group": "P4/nmm", "share_of_atoms": 0.213, "formation_energy_eV_per_atom": -0.299, "structure_is_from": "the Materials Project"}, {"formula": "Cs3CoH6", "space_group": "Fm-3m", "share_of_atoms": 0.2, "formation_energy_eV_per_atom": -0.269, "structure_is_from": "Alexandria"}, {"formula": "Cs5Co3H12", "space_group": "R-3m", "share_of_atoms": 0.133, "formation_energy_eV_per_atom": -0.249, "structure_is_from": "our own calculations"}], "energy_above_that_mixture_meV_per_atom": 15}, "structure": {"cell": {"a": 10.858, "b": 6.201, "c": 7.888, "beta": 116.83}, "sites": [["Cs", "2a", 0, 0, 0], ["Cs", "4i", 0.2143, 0, 0.6303], ["Mg", "4i", 0.376, 0, 0.1488], ["Co", "2d", 0, 0.5, 0.5], ["H", "2b", 0, 0.5, 0], ["H", "4e", 0.25, 0.25, 0], ["H", "4i", 0.3201, 0, 0.3502], ["H", "8j", 0.0153, 0.3193, 0.3664]], "relaxed_in": "r²SCAN", "before_relaxation": {"source": "a calculated one, made by putting other elements into a structure from the Materials Project or the Crystallography Open Database and relaxing it with the learned potential PET-OMat", "space_group": "R-3m", "cell": {"a": 6.26, "c": 21.314}, "sites": [["Cs", "3a", 0, 0, 0], ["Cs", "6c", 0, 0, 0.2107], ["Mg", "6c", 0, 0, 0.3836], ["Co", "3b", 0, 0, 0.5], ["H", "9e", 0.5, 0, 0], ["H", "18h", 0.121, 0.879, 0.5432]]}}, "notes_on_the_results": {"notes": ["The states at the Fermi level are averaged over about 0.1 eV. Its bands overlap so little that this average may be what gives it most of them, so they and the Sommerfeld coefficient are only rough.", "The crystal's relaxation began in space group R-3m with 15 atoms in the primitive cell, and didn't keep that symmetry.", "Through its 6 H, Mg shares a face with 1 Co, and corners with 3 Mg (Mg–H–Mg 180°). Through its 6 H, Co shares faces with 2 Mg. That count leaves out Cs.", "The formation energy is relative to bcc Cs, hcp Mg, ferromagnetic fcc Co (lower in r²SCAN than its usual form) and H₂ molecules.", "The magnetic order is undecided, since the lowest states are too close to rank with confidence.", "It has no gap, as the valence and conduction bands overlap, by at least 0.11 eV.", "Its bands, in r²SCAN, touch or overlap only slightly, and that functional can close a real gap."]}, "run_times": {"relaxation_and_ground_state": ["The learned potential PET-OMat, first guess at the structure, which DFT may not use (15 atoms): 8 s on 4 vCPUs (AMD EPYC).", "r²SCAN single point, 2 runs (15 atoms): 9 s (200 k-points, light settings) and 14 s (50 k-points, spin-polarised) on 4 vCPUs (Intel Xeon).", "r²SCAN single point, 10 runs (spin-polarised): from 7 s (15 atoms, 256 k-points, light settings) to 71 s (30 atoms, 216 k-points) on 16 vCPUs (Intel Xeon), summing to 4.3 min.", "r²SCAN relaxation, 3 runs (spin-polarised): from 25 s (15 atoms, 196 k-points, 5 steps) to 55 s (30 atoms, 80 k-points, 9 steps) on 16 vCPUs (Intel Xeon), summing to 1.8 min.", "r²SCAN single point with band energies, 3 runs (30 atoms, 216 k-points, spin-polarised): from 44 s (bands at 10 k-points) to 2.1 min (bands at 176 k-points) on 16 vCPUs (Intel Xeon), summing to 3.7 min.", "Together these used 2.6 vCPU-hours."]}}